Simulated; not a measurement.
{"material": "amorphous SiO₂/largely crystalline HfO₂ with an oxide layer of 75% Mg and 25% Ge", "family": "dipole layers between amorphous silica and largely crystalline hafnia", "design": {"dopant": "Ge", "codopant": "Mg", "share": 75}, "added_cations_1e14_per_cm2": {"Ge": 1.81, "Mg": 5.44}, "method": "Learned potentials made this structure. NEP89 quenched the two films, and PET-MAD relaxed them, and then, with every mass set to 25 u, melted the middle of the stack at 5000 K, held it at 3200 K for 4.5 ps, cooled it to 1400 K in 9 ps and then to 100 K, and relaxed it. r²SCAN at 500 eV (PAW, Γ point, dipole correction) then relaxed it for up to 12 steps, towards 0.12 eV/Å. Atoms tagged 0 stayed where the potentials put them, and those tagged 2 moved as one body. The undoped stacks' and crystalline oxides' values were calculated beforehand in the DFT code, with the same PAW files. A threshold shift is the vacuum step of a blank, which is the same stack with a layer of HfO₂, less this stack's.", "check_against_measurements": "This method missed its check: for six elements, differences between mean shifts were 0.32 V off, where 0.25 was allowed and predicting no change gives 0.44. That supports a large change's direction, and not its size. The other quantities are unchecked. No measured shift was compared for Ge.", "limits": "There is no silicon channel, gate metal or fixed charge, and the layer was put at the interface by hand. The potentials have no explicit long-range electrostatics. PET-MAD's energies favour large dipoles more than r²SCAN's do, so it probably exaggerates differences between layers. The slab's free faces can set its gap. The melt's height is fixed by an assumed volume for each oxide, which the added thickness mostly repeats.", "note": "This is one small glass. Its step scatters from glass to glass by 0.6 to 1.2 V, depending on the layer, so only the mean of many is a prediction. A state's shares are as the DFT code divides it among the atoms, and another division would give other shares.", "zero_of_the_shifts": "The blank only adds HfO₂ to HfO₂, which should shift nothing, yet its vacuum step lies 0.26 ± 0.05 V from that of the stack with no layer, for an unknown cause. So the zero of these shifts is unsure by about that much, and those from the blank were mostly more negative than the measured ones.", "threshold_shift_of_all_cells_V": {"mean": -0.305, "standard_error": 0.086, "cells": 127, "mean_from_the_stack_with_no_layer": -0.042}, "r2SCAN": {"vacuum_step_hafnia_less_silica_eV": -2.644, "slab_gap_eV": 3.171, "highest_filled_state_shares": {"O": 0.95, "Si": 0.04, "Hf": 0.0, "Mg": 0.01, "Ge": 0.0}, "lowest_empty_state_shares": {"O": 0.39, "Si": 0.0, "Hf": 0.61, "Mg": 0.0, "Ge": 0.0}, "threshold_shift_V": 1.415, "largest_force_left_eV_per_angstrom": 0.075, "dopants": {"Ge": {"effective_coordination_number": 3.96, "oxygen_bond_angstrom": 1.751, "share_of_its_oxygens_on_Si": 0.25, "share_of_its_oxygens_on_Hf": 0.62}, "Mg": {"effective_coordination_number": 4.41, "oxygen_bond_angstrom": 2.058, "share_of_its_oxygens_on_Si": 0.18, "share_of_its_oxygens_on_Hf": 0.77}}, "Si_O_Si_bridges": 43, "oxygens_on_one_Si": 9, "O_O_bonds": 0}, "structure_from_the_learned_potentials": {"cell_angstrom": [10.5, 10.5, 29.0], "elements": "O Si O O Si Si O O O O O Si O Si O Si O O Si O O O O Si Si O Si O Si O Si O O O Si Si O O Si O O O Si O Si O Si Si Si O O O Si Si O O O Si O O O O O O O Si O O O O O O O O O Hf Hf O O O O O O O O Hf O O O O O O O Hf O O O O O O Hf Hf O O O O Hf O Hf Hf O O O Hf Hf O O O O Hf O O O Hf O Hf O O O Hf Hf Hf O Hf O Hf O Hf Hf Hf Hf O O Hf Mg Mg O O Mg O Ge Mg O O O O O Mg O Mg Ge O", "tags": "100000110010011000101101101111001010101110010001001100001110001000001010212211122222122112221212211112211111122111121221112122222222221111221111111111111111111111", "positions_angstrom": [[8.476, 9.35, 9.926], [5.124, 1.172, 6.517], [5.323, 3.706, 8.855], [8.865, 1.651, 6.22], [7.66, 2.62, 6.739], [10.136, 1.412, 7.19], [7.803, 3.408, 14.524], [3.713, 0.333, 10.858], [8.237, 4.099, 6.486], [4.528, 6.225, 8.861], [0.07, 7.927, 12.645], [8.641, 9.618, 8.347], [7.549, 8.554, 5.495], [3.772, 1.112, 12.259], [3.209, 2.614, 12.093], [0.167, 6.698, 8.881], [8.772, 8.165, 7.645], [3.753, 8.69, 9.322], [2.802, 9.945, 9.749], [9.89, 0.076, 8.068], [9.729, 3.837, 10.633], [5.316, 1.324, 12.82], [0.75, 8.021, 8.085], [9.548, 6.976, 11.825], [3.214, 4.956, 15.216], [2.434, 0.303, 8.381], [7.318, 8.693, 10.858], [8.058, 7.605, 11.793], [2.327, 3.538, 11.117], [3.305, 4.455, 10.256], [5.025, 7.752, 8.906], [9.002, 6.321, 5.676], [6.355, 1.792, 10.552], [10.246, 2.674, 8.219], [8.777, 2.214, 13.976], [6.013, 2.256, 9.052], [7.895, 1.432, 12.85], [3.163, 4.462, 7.458], [10.329, 2.521, 9.854], [1.352, 4.431, 12.074], [6.711, 9.905, 11.73], [3.552, 1.296, 6.137], [1.809, 5.321, 7.155], [3.092, 8.931, 18.887], [9.44, 5.14, 6.705], [1.423, 5.681, 8.708], [2.34, 0.419, 6.771], [10.238, 4.175, 12.136], [8.935, 7.883, 6.036], [7.305, 10.165, 7.622], [1.513, 9.513, 10.523], [10.004, 2.994, 13.235], [4.047, 4.688, 8.85], [1.264, 8.144, 6.536], [5.156, 1.198, 8.155], [0.493, 4.634, 6.435], [6.197, 7.946, 10.0], [6.644, 1.012, 11.935], [9.708, 1.247, 10.528], [9.471, 5.82, 8.182], [0.996, 1.225, 6.365], [10.416, 8.448, 5.632], [9.47, 5.535, 12.54], [2.024, 6.709, 6.289], [6.22, 2.295, 6.027], [6.49, 9.203, 6.574], [7.465, 2.416, 8.343], [5.609, 8.139, 7.43], [10.214, 6.958, 10.372], [2.268, 9.375, 6.248], [1.452, 2.576, 10.17], [5.518, 10.246, 5.84], [4.306, 5.126, 23.455], [2.434, 6.509, 18.442], [6.79, 10.374, 21.687], [8.265, 3.375, 23.074], [9.284, 6.903, 19.427], [5.444, 8.597, 19.9], [0.312, 8.78, 15.595], [1.54, 3.372, 21.688], [4.308, 8.624, 23.451], [6.787, 3.376, 21.691], [9.513, 3.383, 21.487], [4.308, 1.624, 23.452], [1.788, 4.977, 15.884], [5.675, 5.126, 21.982], [4.266, 10.377, 21.494], [6.787, 8.392, 16.084], [0.096, 3.323, 17.738], [1.54, 6.871, 21.69], [1.866, 1.62, 23.502], [9.56, 1.627, 23.44], [8.512, 9.621, 17.381], [0.427, 5.122, 21.973], [5.499, 3.39, 17.932], [7.12, 8.626, 23.503], [1.865, 5.119, 23.503], [0.52, 0.026, 17.799], [0.178, 8.585, 19.807], [5.464, 1.662, 19.913], [1.463, 1.838, 18.12], [0.43, 8.621, 21.971], [4.262, 6.877, 21.496], [5.075, 5.175, 19.779], [8.003, 5.026, 19.647], [5.332, 6.966, 17.868], [4.066, 1.583, 15.163], [5.887, 1.132, 15.782], [8.961, 7.778, 16.192], [0.43, 1.621, 21.97], [7.121, 1.624, 23.502], [7.916, 6.852, 17.872], [0.343, 0.051, 13.437], [9.435, 10.348, 19.197], [4.202, 3.228, 19.412], [1.866, 8.623, 23.502], [3.948, 6.296, 14.956], [6.789, 6.874, 21.692], [1.543, 10.372, 21.685], [6.762, 8.65, 18.168], [8.239, 1.559, 18.91], [3.879, 3.554, 14.916], [9.559, 5.127, 23.447], [9.205, 3.33, 19.25], [9.56, 8.623, 23.443], [8.266, 6.873, 23.075], [4.26, 3.38, 21.497], [9.513, 6.876, 21.486], [7.118, 5.124, 23.505], [3.011, 3.371, 23.081], [8.267, 10.373, 23.072], [5.678, 1.624, 21.98], [9.516, 10.375, 21.486], [3.013, 10.371, 23.078], [8.156, 8.7, 19.674], [6.546, 5.158, 18.2], [0.166, 1.682, 19.816], [4.021, 7.107, 19.388], [3.012, 6.871, 23.081], [5.678, 8.625, 21.98], [4.348, 10.396, 19.436], [8.084, 3.874, 17.387], [0.116, 5.166, 19.701], [1.138, 5.171, 17.808], [7.515, 10.328, 15.485], [5.505, 6.974, 15.802], [6.419, 5.307, 16.088], [10.442, 7.002, 17.665], [0.221, 10.467, 11.432], [9.051, 5.929, 15.438], [7.982, 4.6, 15.743], [0.549, 0.403, 15.573], [8.549, 8.874, 14.436], [3.201, 0.564, 13.683], [5.726, 10.365, 18.017], [9.15, 1.213, 15.195], [3.032, 1.422, 19.268], [1.316, 8.497, 18.161], [2.364, 1.338, 16.298], [6.553, 1.695, 17.748], [10.219, 9.032, 13.922], [2.54, 3.752, 18.402]]}, "structure_after_r2SCAN": {"cell_angstrom": [10.5, 10.5, 29.0], "elements": "O Si O O Si Si O O O O O Si O Si O Si O O Si O O O O Si Si O Si O Si O Si O O O Si Si O O Si O O O Si O Si O Si Si Si O O O Si Si O O O Si O O O O O O O Si O O O O O O O O O Hf Hf O O O O O O O O Hf O O O O O O O Hf O O O O O O Hf Hf O O O O Hf O Hf Hf O O O Hf Hf O O O O Hf O O O Hf O Hf O O O Hf Hf Hf O Hf O Hf O Hf Hf Hf Hf O O Hf Mg Mg O O Mg O Ge Mg O O O O O Mg O Mg Ge O", "tags": "100000110010011000101101101111001010101110010001001100001110001000001010212211122222122112221212211112211111122111121221112122222222221111221111111111111111111111", "positions_angstrom": [[8.517, 9.297, 9.918], [5.124, 1.172, 6.517], [5.323, 3.706, 8.855], [8.865, 1.651, 6.22], [7.66, 2.62, 6.739], [10.136, 1.412, 7.19], [7.275, 3.744, 14.217], [3.636, 0.322, 10.857], [8.237, 4.099, 6.486], [4.528, 6.225, 8.861], [-0.218, 8.245, 12.652], [8.641, 9.618, 8.347], [7.549, 8.554, 5.495], [3.731, 1.102, 12.247], [3.441, 2.68, 12.017], [0.167, 6.698, 8.881], [8.772, 8.165, 7.645], [3.753, 8.69, 9.322], [2.76, 9.923, 9.742], [9.89, 0.076, 8.068], [9.787, 3.865, 10.675], [5.249, 0.977, 12.838], [0.75, 8.021, 8.085], [9.548, 7.054, 11.808], [2.206, 5.328, 14.929], [2.434, 0.303, 8.381], [7.337, 8.645, 10.814], [7.995, 7.484, 11.722], [2.383, 3.533, 11.145], [3.26, 4.514, 10.247], [5.025, 7.752, 8.906], [9.002, 6.321, 5.676], [6.213, 1.783, 10.554], [10.246, 2.674, 8.219], [8.345, 2.537, 13.898], [6.013, 2.256, 9.052], [7.718, 1.656, 12.701], [3.163, 4.462, 7.458], [10.36, 2.529, 9.869], [1.384, 4.293, 12.22], [6.807, 9.885, 11.674], [3.552, 1.296, 6.137], [1.809, 5.321, 7.155], [2.041, 9.324, 18.591], [9.44, 5.14, 6.705], [1.423, 5.681, 8.708], [2.34, 0.419, 6.771], [10.239, 4.216, 12.189], [8.935, 7.883, 6.036], [7.305, 10.165, 7.622], [1.472, 9.508, 10.535], [9.735, 3.197, 13.359], [4.047, 4.688, 8.85], [1.264, 8.144, 6.536], [5.156, 1.198, 8.155], [0.493, 4.634, 6.435], [6.186, 7.936, 9.99], [6.553, 0.955, 11.876], [9.732, 1.263, 10.551], [9.471, 5.82, 8.182], [0.996, 1.225, 6.365], [10.416, 8.448, 5.632], [9.671, 5.668, 12.598], [2.024, 6.709, 6.289], [6.22, 2.295, 6.027], [6.49, 9.203, 6.574], [7.465, 2.416, 8.343], [5.609, 8.139, 7.43], [10.278, 6.993, 10.393], [2.268, 9.375, 6.248], [1.482, 2.574, 10.221], [5.518, 10.246, 5.84], [3.212, 5.54, 23.194], [1.366, 6.9, 18.245], [5.696, 10.788, 21.427], [7.171, 3.789, 22.813], [8.192, 7.285, 19.182], [4.386, 9.001, 19.625], [-0.488, 9.008, 15.647], [0.447, 3.786, 21.428], [3.214, 9.038, 23.191], [5.694, 3.79, 21.431], [8.419, 3.797, 21.226], [3.215, 2.038, 23.191], [0.8, 5.403, 15.647], [4.582, 5.54, 21.721], [3.172, 10.791, 21.234], [5.856, 8.79, 15.74], [-0.934, 3.731, 17.496], [0.447, 7.285, 21.43], [0.772, 2.034, 23.241], [8.466, 2.041, 23.18], [7.491, 10.021, 17.133], [-0.667, 5.536, 21.713], [4.444, 3.791, 17.657], [6.026, 9.04, 23.242], [0.771, 5.533, 23.243], [-0.484, 0.438, 17.616], [-0.894, 8.985, 19.543], [4.422, 2.061, 19.635], [0.436, 2.261, 17.944], [-0.664, 9.035, 21.71], [3.168, 7.291, 21.235], [4.042, 5.596, 19.498], [6.918, 5.424, 19.37], [4.28, 7.359, 17.518], [3.196, 1.973, 15.12], [5.056, 1.654, 15.651], [7.991, 8.118, 15.974], [-0.663, 2.035, 21.71], [6.027, 2.038, 23.241], [6.846, 7.253, 17.606], [-0.094, 0.252, 13.519], [8.391, 10.736, 18.941], [3.165, 3.646, 19.156], [0.772, 9.037, 23.241], [2.964, 6.646, 14.63], [5.696, 7.288, 21.431], [0.449, 10.786, 21.425], [5.707, 9.061, 17.849], [7.203, 1.956, 18.699], [2.878, 3.909, 14.79], [8.465, 5.541, 23.187], [8.16, 3.742, 18.994], [8.467, 9.037, 23.182], [7.172, 7.287, 22.814], [3.167, 3.794, 21.236], [8.419, 7.29, 21.226], [6.025, 5.538, 23.244], [1.917, 3.785, 22.82], [7.173, 10.787, 22.811], [4.584, 2.038, 21.72], [8.422, 10.789, 21.226], [1.919, 10.785, 22.817], [7.068, 9.098, 19.395], [5.508, 5.551, 17.869], [-0.888, 2.11, 19.582], [2.999, 7.502, 19.088], [1.919, 7.285, 22.82], [4.585, 9.039, 21.719], [3.261, 10.786, 19.165], [7.073, 4.266, 17.131], [-0.956, 5.544, 19.472], [0.098, 5.561, 17.554], [6.675, 10.785, 15.232], [4.567, 7.341, 15.402], [5.493, 5.65, 15.725], [9.362, 7.321, 17.478], [0.185, 10.443, 11.499], [8.114, 6.296, 15.205], [7.076, 4.925, 15.455], [-0.238, 0.697, 15.53], [7.911, 9.232, 14.232], [2.854, 0.785, 13.59], [4.618, 10.747, 17.726], [8.472, 1.562, 15.176], [1.973, 1.852, 19.122], [0.259, 8.861, 17.854], [1.497, 1.658, 16.216], [5.522, 2.083, 17.598], [9.644, 9.265, 13.911], [1.498, 4.155, 18.175]]}, "run_times": ["melt and quench of 2 cells with the learned potential PET-MAD, 64 runs (162 atoms): 1,965 to 5,062 s each on 4 vCPUs (AMD EPYC, Intel Xeon).", "r²SCAN relaxation, 128 runs (162 atoms): 95 to 1,274 s each on 16 vCPUs (AMD EPYC, Intel Xeon).", "HSE06 single point, 3 runs (162 atoms): 422 to 584 s each on 16 vCPUs (AMD EPYC)."]}